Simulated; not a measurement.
{"formula": "Y3Co4Ga4", "space_group": "I-43m", "property": "relaxed structure and formation energy", "method": {"name": "r²SCAN", "program": "dft", "known_error": "On magnetic metals in our tests, it missed measured formation enthalpies by 0.08 eV per atom and volumes by 2% on average. Its competing phases and elements may have used any of our builds. Put on one zero, their energies agreed within 0.13 meV per atom in nine of ten, but about one magnetic run in fifty ended in another state."}, "notes": ["A learned potential took the relaxation's first steps, and DFT finished it. No distortion of lower symmetry was looked for, except any that an order of spins or orbitals brings, so the crystal may be unstable against one.", "The hull is built from a list of measured and predicted phases of these elements, in the same method. Most of those were relaxed by a learned potential and then loosely by DFT, which in a few left the potential's cell as it was.", "In our tests the cohesive energies of 22 transition metals missed by 0.4 eV per atom on average, and a compound carries its elements' errors in proportion.", "The states at the Fermi level are averaged over about 0.1 eV.", "The formation energy is relative to hcp Y (ferromagnetic in r²SCAN, unlike the real metal; the moments lower that metal by about 40 meV per Y atom), ferromagnetic fcc Co (lower in r²SCAN than its usual form) and α-Ga.", "Our list of phases has no other structure of this formula, so none was compared.", "r²SCAN puts the magnetic metals Cr, Fe and Co too low in energy beside many of their compounds, so one that has been made can seem unstable, most of all where that element is among its competing phases. In our tests, the formation energies of CoSb, Co₂P, Zr₂Co, HfCo₂, FeGe, FeSi and Cr₃Si lay about 0.1 to 0.2 eV per atom above measured ones, but those of Pt's alloys with Cr or Fe (CrPt₃, FePt, FePt₃ and Fe₃Pt) lay about as far below.", "r²SCAN can give a metal moments that are too large, or that the real one lacks, and can choose the wrong order."], "caution": "Some of these results are doubtful; see the notes after them.", "structure": {"cell": {"a": 7.276}, "sites": [["Y", "6b", 0, 0.5, 0.5], ["Co", "8c", 0.1203, 0.1203, 0.1203], ["Ga", "8c", 0.3021, 0.3021, 0.3021]], "relaxed_in": "r²SCAN", "before_relaxation": {"source": "a calculated one from the Alexandria database", "space_group": "I-43m", "cell": {"a": 7.288}, "sites": [["Y", "6b", 0, 0.5, 0.5], ["Co", "8c", 0.1188, 0.1188, 0.1188], ["Ga", "8c", 0.3012, 0.3012, 0.3012]]}}, "values": {"formation_energy_eV_per_atom": -0.411, "energy_above_hull_meV_per_atom": 78, "cohesive_energy_eV_per_atom": 4.29, "band_gap_eV": 0.0, "states_at_fermi_level_per_eV_per_atom": 0.66, "unenhanced_sommerfeld_coefficient_mJ_per_K2_per_mol_of_atoms": 1.57, "density_g_per_cm3": 6.74, "volume_Å3_per_atom": 17.51, "magnetic_order": "antiferromagnetic", "kind_of_order_is_decided_in_this_method": true, "net_moment_μB_per_formula_unit": 0.0, "dimensions_of_bonding": 3, "is_polar": false, "nearest_neighbours_Å": {"Co–Ga": 2.29, "Y–Ga": 3.0}, "neighbours": {"Y": "8 Ga (4 at 3.00 and 4 at 3.43 Å), 4 Co at 3.03 Å and 4 Y at 3.64 Å", "Co": "4 Ga (1 at 2.29 and 3 at 2.45 Å), 3 Co at 2.48 Å and 3 Y at 3.03 Å", "Ga": "4 Co (1 at 2.29 and 3 at 2.45 Å) and 6 Y (3 at 3.00 and 3 at 3.43 Å)"}, "shortest_distances_of_other_pairs_Å": {"Ga–Ga": 3.79}, "lowest_mixture_of_other_formulas": [{"formula": "YGa", "space_group": "Cmcm", "share_of_atoms": 0.364, "formation_energy_eV_per_atom": -0.764, "structure_is_from": "the Materials Project"}, {"formula": "Co", "share_of_atoms": 0.364}, {"formula": "YGa2", "space_group": "P6/mmm", "share_of_atoms": 0.273, "formation_energy_eV_per_atom": -0.773, "structure_is_from": "the Materials Project"}], "energy_above_that_mixture_meV_per_atom": 78}, "notes_on_the_results": {"notes": ["The relaxed crystal is itself among the listed phases, one from Alexandria.", "In its magnetic order, a distortion strains the crystal by up to 1.1% and shifts atoms by up to 0.04 Å, which is averaged out in the structure that is given."]}, "run_times": {"relaxation_and_ground_state": ["The learned potential PET-OMat, first guess at the structure, which DFT may not use (11 atoms): 9 s on 4 vCPUs (AMD EPYC).", "r²SCAN single point, 11 runs: from 5 s (11 atoms, 6×6×6 k-mesh, light settings) to 2.5 min (22 atoms, 256 k-points, spin-polarised) on 4 vCPUs, summing to 10 min.", "r²SCAN single point, 2 runs (22 atoms, 108 k-points, spin-polarised, light settings): 29 to 33 s each on 16 vCPUs (AMD EPYC).", "r²SCAN relaxation (11 atoms, 6×6×6 k-mesh, 4 steps): 11 s on 16 vCPUs (AMD EPYC).", "r²SCAN relaxation, 3 runs (spin-polarised): from 66 s (11 atoms, 6×6×6 k-mesh, 6 steps) to 4.5 min (22 atoms, 108 k-points, 7 steps) on 4 vCPUs, summing to 8.5 min.", "r²SCAN single point (22 atoms, 108 k-points, spin-polarised, light settings): 1.8 min on 16 vCPUs (AMD EPYC).", "r²SCAN single point (11 atoms, 4×4×4 k-mesh, spin-polarised): 5.5 min on 4 vCPUs (Intel Xeon 6975P-C).", "r²SCAN single point with band energies (22 atoms, 256 k-points, bands at 133 k-points, spin-polarised): 3.3 min on 16 vCPUs (AMD EPYC).", "Together these used 3.3 vCPU-hours."]}}